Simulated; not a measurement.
{"formula": "Cu2ZnGeS4", "space_group": "Pmn2_1", "property": "point defect", "of": {"defect": "Zn on Ge's site"}, "method": {"name": "r²SCAN supercell at one k-point, searched from several starting structures in PBEsol, corrected for its size, and set against HSE06's band edges", "program": "VASP 6.6.1, with our DFT code for the band edges and the permittivity, and pydefect 0.10.1 for the correction", "known_error": "This sort of defect wasn't checked systematically, but donors' levels deeper than 0.1 eV were 0.4 eV from measured ones on average, and anion vacancies' 0.6 eV; formation energies were 0.5 eV off for Schottky and Frenkel pairs, nearly all in halides, and a like calculation of neutral oxygen vacancies was 0.8 eV off."}, "notes": ["Charges from +2 to −2 were calculated, in a supercell of 64 atoms whose images lie 11.6 Å apart. There, at one mean-value k-point, away from Γ, VASP relaxed 13 defect structures with PBEsol, and then, with r²SCAN, the best at each charge that the defect held. A relaxation stops, often at its first step in the second functional, once it is predicted to gain under 4 meV more in the first or 8 meV in the second, and that gain is counted. One that runs out of steps may have up to 50 meV left. The size correction (after Kumagai and Oba) uses a static permittivity of 9.3 to 10.2 by axis.", "The remaining notes are on the crystal's structure and ground state.", "A real form can lie above another if it is made at high pressure or temperature. DFT can also misrank two forms, as r²SCAN puts rutile above anatase, and hcp Co above bcc.", "r²SCAN puts Cu's and Ag's filled d levels too high, so such a compound's gap is typically 0.6 to 1.1 eV too narrow, and can close."], "caution": "Some of these results are doubtful; see the notes after them.", "structure": {"cell": {"a": 7.414, "b": 6.482, "c": 6.17}, "sites": [["Cu", "4b", 0.2492, 0.17, 0], ["Zn", "2a", 0, 0.3437, 0.4924], ["Ge", "2a", 0, 0.6672, 0.9924], ["S", "2a", 0, 0.341, 0.8723], ["S", "2a", 0, 0.678, 0.3571], ["S", "4b", 0.2441, 0.8379, 0.8686]], "relaxed_in": "r²SCAN", "starting_structure": "a calculated one from the Materials Project"}, "values": {"host_band_gap_eV": 1.77, "stable_charges": [0, -1, -2], "transition_levels": [{"charges": "0/-1", "above_valence_band_eV": 0.12, "below_conduction_band_eV": 1.66, "kind": "probably a shallow acceptor"}, {"charges": "-1/-2", "above_valence_band_eV": 0.47, "below_conduction_band_eV": 1.3}], "formation_energy_with_fermi_level_at_valence_band_top_eV": {"0": 2.5, "-1": 2.62, "-2": 3.09}, "formation_energy_with_fermi_level_in_mid_gap_eV": 1.32, "growth_for_these_energies": {"favours_the_defect": "most", "chemical_potentials_from_elements_at_0_K_eV": {"Zn": -1.35, "Ge": 0.0}, "in_equilibrium_with": ["solid ZnS from the Materials Project", "solid Cu₅Ge₂S₇ (structure by analogy)"]}, "opposite_growth": {"chemical_potentials_from_elements_at_0_K_eV": {"Zn": -1.36, "Ge": 0.0}, "in_equilibrium_with": ["elemental Ge", "solid GeS₂ from the Materials Project", "solid Cu₅Ge₂S₇ (structure by analogy)"], "adds_to_formation_energy_eV": 0.02}, "unpaired_electrons": {"0": 0, "-1": 1, "-2": 0}}, "ground_state": {"method": "r²SCAN", "program": "our DFT code", "energy_above_hull_meV_per_atom": 6, "magnetic_order": "none"}, "notes_on_the_results": {"notes": ["Aligned by the mean electrostatic potential, HSE06's valence-band top lies 0.67 eV below r²SCAN's, and its conduction-band bottom 0.17 eV above r²SCAN's, whose gap is 0.93 eV with the supercell's settings. Unless it is said below, a deep level stays put while those edges move, so its depth changes by that edge's shift.", "At a charge of 0 and −1 the hole has a wide orbital made of the band's own states, so that hole's energy is counted from the valence-band top, and moves with it from r²SCAN to HSE06.", "At a charge of −2, it has 4 S at 2.31 Å, where Ge had 4 S at 2.25 Å. At a charge of −1, with one unpaired electron, it has 4 S at 2.31 Å, where Ge had 4 S at 2.25 Å. At a charge of 0, it has 4 S at 2.31 Å, where Ge had 4 S at 2.25 Å.", "The following capture's numbers are only for information, and aren't settled, since a carrier has a wide orbital, which so small a cell confines. At a charge of −1 the defect can capture an electron from the conduction-band bottom, which frees 1.30 eV. The atoms then move, by 0.4 amu^½ Å in mass-weighted distance, and give 0.05 eV to phonons, so the emission peaks at 1.25 eV. Of that relaxation, 0.04 eV is the correction for the cell's size, mostly for the ions' polarisation beyond it. The motion and its forces are only those within the cell. They relax too little within the cell for the phonons' energy to be told from noise, but by a classical estimate the band is 0.12 eV wide at half its height at 300 K. The two states' parabolas cross 8.0 eV up, which is the classical barrier to capture without light. Any error in HSE06's gap passes into these energies.", "With the Fermi level at the valence-band top, the formation energy is 2.73 eV at a charge of +1. By these runs that charge is never stable, and in a larger cell the defect may not keep it.", "With the Fermi level less than 0.23 eV below the conduction-band bottom its energy is below zero, so it would form until it had pushed the Fermi level back.", "The level (0/−1) is probably shallow, since nearly all of its depth is the correction for the cell's size. Only the nearest neighbours are listed, so longer bonds may be left out.", "The remaining notes are on the crystal's structure and ground state.", "The crystal lies 6 meV per atom above another structure of this formula, one from our own calculations in space group I-4."]}, "run_times": {"this_property": ["Our DFT code, r²SCAN single point (16 atoms, 36 k-points): 16 s on 4 vCPUs (AMD EPYC).", "Our DFT code, HSE06 single point with band energies (16 atoms, 54 k-points, bands at 1 k-point): 2.0 min on 16 vCPUs (AMD EPYC).", "Our DFT code, r²SCAN single point with band energies (16 atoms, 64 k-points, bands at 4 k-points): 22 s on 4 vCPUs (AMD EPYC).", "Our DFT code, r²SCAN DFPT Γ-point phonons, permittivity and Born charges with their ground state (16 atoms, 96 k-points, 294-point k-mesh for the density and further k-points of its own for the field's response): 3.4 min on 16 vCPUs (AMD EPYC).", "pydefect, finite-size charge corrections, 14 runs: 2 to 3 s each on 4 vCPUs, summing to 32 s.", "Its runs, timed or not, include those on the perfect crystal, and any on an element, but not those behind its hull of competing phases."]}}